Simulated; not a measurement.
{"formula": "MnRuRhGe", "space_group": "F-43m", "property": "relaxed structure and formation energy", "method": {"name": "r²SCAN", "program": "dft", "known_error": "On magnetic metals in our tests, it missed measured formation enthalpies by 0.08 eV per atom and volumes by 2% on average. Its competing phases and elements may have used any of our builds. Put on one zero, their energies agreed within 0.13 meV per atom in nine of ten, but about one magnetic run in fifty ended in another state."}, "notes": ["A learned potential took the relaxation's first steps, and DFT finished it. No distortion of lower symmetry was looked for, except any that an order of spins or orbitals brings, so the crystal may be unstable against one.", "The hull is built from a list of measured and predicted phases of these elements, in the same method. Most of those were relaxed by a learned potential and then loosely by DFT, which in a few left the potential's cell as it was.", "In our tests the cohesive energies of 22 transition metals missed by 0.4 eV per atom on average, and a compound carries its elements' errors in proportion.", "The states at the Fermi level are averaged over about 0.1 eV.", "Our list of phases has no other structure of this formula, so none was compared.", "r²SCAN can give a metal moments that are too large, or that the real one lacks, and can choose the wrong order."], "caution": "Some of these results are doubtful; see the notes after them.", "values": {"formation_energy_eV_per_atom": -0.456, "energy_above_hull_meV_per_atom": 13, "cohesive_energy_eV_per_atom": 5.17, "band_gap_eV": 0.0, "states_at_fermi_level_per_eV_per_atom": 0.33, "unenhanced_sommerfeld_coefficient_mJ_per_K2_per_mol_of_atoms": 0.78, "density_g_per_cm3": 10.16, "volume_Å3_per_atom": 13.55, "magnetic_order": "antiferromagnetic", "kind_of_order_is_decided_in_this_method": true, "net_moment_μB_per_formula_unit": 0.0, "dimensions_of_bonding": 3, "is_polar": false, "nearest_neighbours_Å": {"Mn–Rh": 2.6, "Mn–Ru": 2.6, "Ru–Ge": 2.6}, "neighbours": {"Mn": "4 Ru at 2.60 Å, 4 Rh at 2.60 Å and 6 Ge at 3.00 Å", "Ru": "4 Mn at 2.60 Å, 4 Ge at 2.60 Å and 6 Rh at 3.00 Å", "Rh": "4 Mn at 2.60 Å, 4 Ge at 2.60 Å and 6 Ru at 3.00 Å", "Ge": "4 Ru at 2.60 Å, 4 Rh at 2.60 Å and 6 Mn at 3.00 Å"}, "lowest_mixture_of_other_formulas": [{"formula": "Rh2MnGe", "space_group": "Fm-3m", "share_of_atoms": 0.5, "formation_energy_eV_per_atom": -0.586, "structure_is_from": "the Materials Project"}, {"formula": "Ru2MnGe", "space_group": "Fm-3m", "share_of_atoms": 0.5, "formation_energy_eV_per_atom": -0.352, "structure_is_from": "the Materials Project"}], "energy_above_that_mixture_meV_per_atom": 13}, "structure": {"cell": {"a": 6.007}, "sites": [["Mn", "4a", 0, 0, 0], ["Ru", "4c", 0.25, 0.25, 0.25], ["Rh", "4d", 0.75, 0.75, 0.75], ["Ge", "4b", 0.5, 0.5, 0.5]], "relaxed_in": "r²SCAN", "before_relaxation": {"source": "a calculated one from the Alexandria database", "space_group": "F-43m", "cell": {"a": 6.044}, "sites": [["Mn", "4a", 0, 0, 0], ["Ru", "4c", 0.25, 0.25, 0.25], ["Rh", "4d", 0.75, 0.75, 0.75], ["Ge", "4b", 0.5, 0.5, 0.5]]}}, "notes_on_the_results": {"notes": ["The formation energy is relative to antiferromagnetic δ-Mn (lower in r²SCAN than its usual form), hcp Ru, fcc Rh and diamond Ge.", "The relaxed crystal is itself among the listed phases, one from Alexandria.", "In its magnetic order, a distortion strains the crystal by up to 0.3% and shifts atoms by up to 0.04 Å, which is averaged out in the structure that is given."]}, "run_times": {"relaxation_and_ground_state": ["The learned potential PET-OMat, first guess at the structure, which DFT may not use (4 atoms): 8 s on 4 vCPUs (AMD EPYC).", "r²SCAN single point, 10 runs (spin-polarised): from 4 s (4 atoms, 9×9×9 k-mesh, light settings) to 49 s (16 atoms, 216 k-points, light settings) on 4 vCPUs, summing to 2.9 min.", "r²SCAN single point, 3 runs (16 atoms, spin-polarised): from 14 s (256 k-points, light settings) to 97 s (1,024 k-points) on 16 vCPUs (Intel Xeon), summing to 2.1 min.", "r²SCAN relaxation (4 atoms, 9×9×9 k-mesh, spin-polarised, 5 steps): 8 s on 4 vCPUs (AMD EPYC).", "r²SCAN relaxation, 3 runs (spin-polarised): from 11 s (8 atoms, 392 k-points, 4 steps) to 25 s (16 atoms, 196 k-points, 5 steps) on 16 vCPUs (Intel Xeon), summing to 51 s.", "r²SCAN single point with band energies (16 atoms, 1,024 k-points, bands at 111 k-points, spin-polarised): 1.7 min on 16 vCPUs (Intel Xeon).", "Together these used 87 vCPU-minutes."]}}